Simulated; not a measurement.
{"series": "Core levels of the products of the adsorption of the compounds MCl4 on bare Ge(100), with buckled dimers (p(2×2))", "what_changes": "the central atom M", "about": "These values are gathered from the members' own records, and the series may have further members that aren't given here. A pair of members is compared in the methods that have both. The methods disagree on it if two put it in opposite orders, each by more than any stated margin, and it's otherwise too close to tell if one is within that margin. Signs are counted likewise. A percentage is null where the mean size is within the margin. Agreement between methods doesn't show that they're right.", "quantities": [{"quantity": "shift of the named atom's line from the free molecule's, in eV", "methods_and_checks": ["Plane-wave PAW DFT in VASP 6.6.1, as the difference of total energies with and without a core hole, corrected on a surface for the hole's periodic images. Each functional takes the same structure, which r²SCAN+rVV10 in our DFT code relaxed, mostly from a learned potential's proposal. Each element's binding energies are tied to one measured line, so the functionals' agreement on their size shows little, and it's their changes between members that test them. The runs have a frozen core, and on our test molecules r²SCAN's 2p shifts of Al, Si, P and S were on average 6 to 7% larger than all-electron PySCF's, by up to 0.6 eV, and some metals' were off by as large a share or more. A small shift whose initial- and final-state parts nearly cancel can be off by a larger one. A member with unlike atoms of an element gives the sort that its note names. Unless the quantity names an element, that atom can be of another element from one member to the next, as the one that binds comes first. Outside metals each face has its own zero, its vacuum level, so a change of binding energy between faces includes that of their potentials, and spectra wouldn't show it as it stands. Members can differ in their site and coverage, and their own records have the known errors."], "members": [{"member": "SiCl4", "note": "2p3/2 of Si in Cl3Si, bonded to 3 Cl, and to Ge of the surface; counted from free SiCl4's Si bonded to 4 Cl; its sort is unchecked against measurements", "r²SCAN": -3.12, "HSE06": -3.13, "PBEsol": -3.1}, {"member": "GeCl4", "note": "3d5/2 of Ge in Cl2Ge, bonded to 2 Cl, and to Ge of the surface; counted from free GeCl4's Ge bonded to 4 Cl; its own record has a doubt; its sort is unchecked against measurements. Its energy was slow to settle, probably as electrons drifted into a level that the hole pulls down, so every functional's value may include some or all of that transfer.", "r²SCAN": -4.15, "HSE06": -4.11, "PBEsol": -4.04}], "agreement": {"margin": 0.1, "all methods": {"on_each_member's_sign": {"agree": 2, "disagree": 0}, "on_each_pair's_order": {"agree": 1, "disagree": 0}}, "HSE06 against r²SCAN": {"on_each_member's_sign": {"agree": 2, "disagree": 0}, "on_each_pair's_order": {"agree": 1, "disagree": 0}, "mean_difference": 0.015, "mean_absolute_difference_as_percent_of_the_mean_size": 0.7, "mean_absolute_difference_in_changes_between_members_as_percent_of_their_mean_size": 4.9}, "PBEsol against r²SCAN": {"on_each_member's_sign": {"agree": 2, "disagree": 0}, "on_each_pair's_order": {"agree": 1, "disagree": 0}, "mean_difference": 0.065, "mean_absolute_difference_as_percent_of_the_mean_size": 1.8, "mean_absolute_difference_in_changes_between_members_as_percent_of_their_mean_size": 8.7}}}, {"quantity": "Cl 2p3/2 binding energy from the clean face's vacuum level, in eV", "methods_and_checks": ["Plane-wave PAW DFT in VASP 6.6.1, as the difference of total energies with and without a core hole, corrected on a surface for the hole's periodic images. Each functional takes the same structure, which r²SCAN+rVV10 in our DFT code relaxed, mostly from a learned potential's proposal. Each element's binding energies are tied to one measured line, so the functionals' agreement on their size shows little, and it's their changes between members that test them. The runs have a frozen core, and on our test molecules r²SCAN's 2p shifts of Al, Si, P and S were on average 6 to 7% larger than all-electron PySCF's, by up to 0.6 eV, and some metals' were off by as large a share or more. A small shift whose initial- and final-state parts nearly cancel can be off by a larger one. A member with unlike atoms of an element gives the sort that its note names. Unless the quantity names an element, that atom can be of another element from one member to the next, as the one that binds comes first. Outside metals each face has its own zero, its vacuum level, so a change of binding energy between faces includes that of their potentials, and spectra wouldn't show it as it stands. Members can differ in their site and coverage, and their own records have the known errors."], "members": [{"member": "SiCl4", "note": "2p3/2 of Cl, bonded to Ge of the surface; its sort is unchecked against measurements", "r²SCAN": 203.08, "HSE06": 203.03, "PBEsol": 203.05}, {"member": "GeCl4", "note": "2p3/2 of Cl, bonded to Ge of the surface; its sort is unchecked against measurements", "r²SCAN": 202.88, "HSE06": 202.81, "PBEsol": 202.87}], "agreement": {"margin": 0.1, "all methods": {"on_each_member's_sign": {"agree": 2, "disagree": 0}, "on_each_pair's_order": {"agree": 1, "disagree": 0}}, "HSE06 against r²SCAN": {"on_each_member's_sign": {"agree": 2, "disagree": 0}, "on_each_pair's_order": {"agree": 1, "disagree": 0}, "mean_difference": -0.06, "mean_absolute_difference_as_percent_of_the_mean_size": 0.0, "mean_absolute_difference_in_changes_between_members_as_percent_of_their_mean_size": 10.0}, "PBEsol against r²SCAN": {"on_each_member's_sign": {"agree": 2, "disagree": 0}, "on_each_pair's_order": {"agree": 1, "disagree": 0}, "mean_difference": -0.02, "mean_absolute_difference_as_percent_of_the_mean_size": 0.0, "mean_absolute_difference_in_changes_between_members_as_percent_of_their_mean_size": 10.0}}}, {"quantity": "shift from the substrate's own line, of a surface atom that the species has changed, in eV", "methods_and_checks": ["Plane-wave PAW DFT in VASP 6.6.1, as the difference of total energies with and without a core hole, corrected on a surface for the hole's periodic images. Each functional takes the same structure, which r²SCAN+rVV10 in our DFT code relaxed, mostly from a learned potential's proposal. Each element's binding energies are tied to one measured line, so the functionals' agreement on their size shows little, and it's their changes between members that test them. The runs have a frozen core, and on our test molecules r²SCAN's 2p shifts of Al, Si, P and S were on average 6 to 7% larger than all-electron PySCF's, by up to 0.6 eV, and some metals' were off by as large a share or more. A small shift whose initial- and final-state parts nearly cancel can be off by a larger one. A member with unlike atoms of an element gives the sort that its note names. Unless the quantity names an element, that atom can be of another element from one member to the next, as the one that binds comes first. Outside metals each face has its own zero, its vacuum level, so a change of binding energy between faces includes that of their potentials, and spectra wouldn't show it as it stands. Members can differ in their site and coverage, and their own records have the known errors."], "members": [{"member": "SiCl4", "note": "3d5/2 of surface Ge bonded to 3 Ge, and to Cl of the species; its sort is unchecked against measurements", "r²SCAN": 0.49, "HSE06": 0.52, "PBEsol": 0.44}, {"member": "GeCl4", "note": "3d5/2 of surface Ge bonded to 3 Ge, and to Cl of the species; the mean of 1 at 0.23 and 3 at 0.49 in r²SCAN; its sort is unchecked against measurements", "r²SCAN": 0.43, "HSE06": 0.51, "PBEsol": 0.36}], "agreement": {"margin": 0.1, "all methods": {"on_each_member's_sign": {"agree": 2, "disagree": 0}, "on_each_pair's_order": {"agree": 0, "disagree": 0, "too_close_to_tell": 1}}, "HSE06 against r²SCAN": {"on_each_member's_sign": {"agree": 2, "disagree": 0}, "on_each_pair's_order": {"agree": 0, "disagree": 0, "too_close_to_tell": 1}, "mean_difference": 0.055, "mean_absolute_difference_as_percent_of_the_mean_size": 12.0, "mean_absolute_difference_in_changes_between_members_as_percent_of_their_mean_size": null}, "PBEsol against r²SCAN": {"on_each_member's_sign": {"agree": 2, "disagree": 0}, "on_each_pair's_order": {"agree": 0, "disagree": 0, "too_close_to_tell": 1}, "mean_difference": -0.06, "mean_absolute_difference_as_percent_of_the_mean_size": 13.0, "mean_absolute_difference_in_changes_between_members_as_percent_of_their_mean_size": null}}}]}